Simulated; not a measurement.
{"formula": "AgCuSe2", "space_group": "C2/m", "property": "Bader charges", "method": {"name": "r²SCAN, with Bader's analysis of the density", "program": "our DFT code", "known_error": "In our tests on over 100 crystals, our DFT code's and VASP's mean charges of an element differed by 0.01 e in the median, and by about 0.3 e at most, in perchlorates, where our DFT code's match a calculation with all the electrons."}, "notes": ["A Bader charge is not an oxidation state: in a salt it's usually smaller, and in an alloy it also counts how the atoms share the space.", "Our own script averages the atoms' charges, and gives any maximum of the density on a bond between two like atoms of a non-metal or metalloid to those atoms.", "Electrons between the atoms, as in an electride, count as an atom's unless the density has a maximum there."], "structure": {"cell": {"a": 7.75, "b": 3.564, "c": 6.48, "beta": 112.4}, "sites": [["Ag", "2a", 0, 0, 0], ["Cu", "2d", 0, 0.5, 0.5], ["Se", "4i", 0.1676, 0, 0.7278]], "relaxed_in": "r²SCAN", "starting_structure": "a calculated one from the Alexandria database"}, "values": {"mean_charges_e": {"Ag": 0.37, "Cu": 0.52, "Se": -0.44}, "mean_basin_volumes_Å3": {"Ag": 20.1, "Cu": 13.4, "Se": 24.6}}, "ground_state": {"method": "r²SCAN", "program": "our DFT code", "energy_above_hull_meV_per_atom": 12, "magnetic_order": "none"}, "run_times": {"this_property": ["Our DFT code, r²SCAN single point with Bader charges (4 atoms, 2,800 k-points): 20 s on 16 vCPUs (AMD EPYC)."]}}